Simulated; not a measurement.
{"formula": "KRuInH6", "space_group": "P312", "property": "spin–orbit splittings at the band edges", "method": {"name": "r²SCAN with spin–orbit coupling", "program": "dft", "known_error": "In our tests on 11 semiconductors with no atom heavier than tellurium, r²SCAN's split-off energies were typically 5% under the measured ones (in Carrier and Wei, arXiv:cond-mat/0403409), while its gaps are usually too narrow, and its spin splittings have had only one test against measurement (Sakano et al., arXiv:1205.3005)."}, "notes": ["The bands, and so the gap, were made self-consistent with spin–orbit coupling, with no atom moved.", "Coordinates of k are in the reciprocal axes of the conventional cell.", "The remaining notes are on the crystal's structure and ground state.", "The gap in r²SCAN is typically 20 to 30% too narrow, by our tests."], "values": {"r²SCAN_gap_without_the_coupling_eV": 2.4, "r²SCAN_gap_with_the_coupling_eV": 2.31, "valence_top_at": "near k = (0.67, −0.33, 0.17)", "conduction_bottom_at": "near k = (0.33, 0.33, 0.46)", "valence_spin_splitting_meV": 190, "conduction_spin_splitting_meV": 13}, "structure": {"cell": {"a": 4.713, "c": 6.056}, "sites": [["K", "1a", 0, 0, 0], ["Ru", "1d", "1/3", "2/3", 0.5], ["In", "1f", "2/3", "1/3", 0.5], ["H", "6l", 0.0823, 0.3773, 0.3212]], "relaxed_in": "r²SCAN", "starting_structure": "a calculated one from the Alexandria database"}, "ground_state": {"method": "r²SCAN", "program": "dft", "energy_above_hull_meV_per_atom": 0, "magnetic_order": "none"}, "notes_on_the_results": {"notes": ["Without the coupling, neither edge is a threefold level that lies clear of the other bands, so no split-off energy is given.", "Spins at the valence edge: the band's two branches lie 185 meV apart, with their spins along [0 0 1]. The edge is a valley away from the k-points at which time reversal makes them meet, so it has no linear coefficient. Of such points the band comes nearest to the edge at L, 144 meV lower, near which its branches part by 2αk, with α of 0.21 eV Å roughly along [0 1 0] and next to nothing across it.", "Spins at the conduction edge: the band's two branches lie 13 meV apart, with their spins along [0 0 1]. The edge is a valley away from the k-points at which time reversal makes them meet, so it has no linear coefficient. Of such points the band comes nearest to the edge at L, 368 meV higher, near which its branches part by 2αk, with α of 0.09 eV Å along [2 1 0], 0.07 along [0 1 0], and next to nothing at right angles to both."]}, "run_times": {"this_property": ["r²SCAN+SOC single point with band energies (9 atoms, 81 k-points, with a search for the band edges over many further k-points): 16 s on 16 vCPUs (Intel Xeon)."]}}